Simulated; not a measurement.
{"property": "formation energy and charge levels of a defect in a 2D semiconductor or insulator", "host": "monolayer SnO (litharge type)", "formula": "SnO", "defect": "Pb on a site of Sn", "symbol": "Pb_Sn", "series": ["Atoms on a site of Sn, in monolayer SnO, with what is put in changing", "Monolayers with Pb on the site of a cation, with the host changing"], "method": "Plane-wave PAW DFT in our DFT code, on a free-standing monolayer that repeats only in its plane, with no symmetry and no vibrations. r²SCAN+rVV10 made 74 rough relaxations in a cell of 64 sites at one k-point, from different sites, remade bonds, random moves and net spins, and from the lowest neutral shapes among 120 relaxations in a learned potential. The search had no starts from the learned potential PET-MAD. In 3,051 other cases its starts gave a neutral form over 0.1 eV (4% of a typical gap) below the other first starts' in 1.0%, and such a form of another defect in 2.4%. That test covered only neutral states. r²SCAN+rVV10 relaxed the lowest few at each charge in the main cell of 100 sites at Γ, and HSE06, which has no dispersion here, relaxed the lowest few of those, and each charge's shape at the next. r²SCAN+rVV10 also tried HSE06's lowest. rev-vdW-DF2 relaxed only r²SCAN+rVV10's lowest, or failing that HSE06's. Each of these three functionals has its own lattice, which is held. Forces were brought under 0.025 eV/Å. The charges from −2 to +2 were tried. The screened hybrid is a single point on HSE06's structure. It is r²SCAN with a share of exact exchange that follows the sheet's calculated screening, from 21% at short range to 100% at long range. Spin–orbit coupling is only in the values that name it, which are single points with any moment along the normal. Each listed charge's lowest state in the main cell was tested by our DFT code's search for lower electronic states. A charged cell is corrected to a lone defect by our own form of the dielectric-slab correction (after Komsa and others, Phys. Rev. X 4, 031044), with r²SCAN+rVV10's static polarisabilities and the far atoms' potentials.", "lab_check_and_known_error": "This kind missed its lab check for levels, sites and ionisation energies, and passed it for the type of doping. The levels were measured by tunnelling in Mo and W dichalcogenides on substrates, while these sheets are free, and are themselves uncertain by 0.1 to 0.35 eV. With spin–orbit shifts added, HSE06's one-electron levels missed 21 measured depths by 0.30 eV on average (14% of the gap, against a mark of 10%), mostly by being shallower, and ordered 87% of clearly different pairs rightly. Its charge transition levels missed 12 by 0.29 eV (15%), the screened hybrid's by 0.27 (14%), and both ordered only 55% rightly. HSE06 had the measured type of doping in 24 of 26 cases, and the site, shape or spin in 10 of 14, some of them measured on thicker crystals, and two hosts' ionisation energies missed by 3% on average. Before doubtful measurements were set aside those were 25 of 29, 10 of 15 and, for three hosts, 6%. No formation energy was checked against a measurement. In r²SCAN+rVV10, and mostly in Mo and W dichalcogenides, a cell about twice as large moved formation energies and levels by 0.02 eV on average (under 1% of the mean energy or gap), though a shallow carrier's can move by 0.2. In that functional VASP repeated 49 formation energies to 0.02 eV on average (0.7% of their mean size), and 99 levels to under 0.01 eV (0.3% of the gap). In 59 cases from across this kind, a search with three times the starts found an HSE06 state that was over 0.1 eV lower (4% of a typical gap) at 10 of 195 charges, by up to 0.85 eV, though at none in a Mo or W dichalcogenide.", "definitions": "A defect counts as named while its guests stay near their sites and no other atom leaves its own by most of a bond. Other defects of the same atoms, such as swaps, weren't searched in full. Charge transition levels are thermodynamic, between the lowest shapes and spins found at each charge, and include the weakly screened energy of charging a sheet in vacuum. Of the band gaps, only the screened hybrid's and G₀W₀'s have that energy too, so a level just beyond another method's edge (a negative depth) can be inside a free sheet's gap. The screened hybrid's depths can be a few tenths of an eV too large, as its gap is mostly wider than G₀W₀'s and lacks spin–orbit coupling. A substrate or a dielectric would narrow the gap, and make donors and acceptors shallower. A carrier spreads over the cell if its mean weight on the outer half of the atoms is over 60% of that on all. A charge that is only such a carrier isn't counted, and a method that doesn't hold a charge has no value for its levels. A defect that is positive at mid-gap acts as a donor, and one that is negative as an acceptor, while a neutral one may still be a deep trap. There two charges are given where a level lies within 0.1 eV, and a neutral defect's spread carrier counts as given up. The screening length is 2π times the in-plane polarisability. One-electron levels are Kohn–Sham eigenvalues above that method's valence band, aligned by the far atoms with no charge correction. They're among the ten bands on either side of the last filled one, less those that spread over the cell. Without spin or spin–orbit coupling each holds two electrons. HSE06's solid reservoirs have r²SCAN+rVV10's cells, which are scaled to its own minimum unless they hold layers, chains or molecules. In a limit that is rich in one of the host's elements, the monolayer sets the other's, and no further compound is considered. A method in which the monolayer is unstable against its elements has no such limits. Heights count from the bent sheet, and nearest atoms are in Å from the defect's middle, with z along the normal. Moments are Hirshfeld's. A small v is a vacancy.", "notes": ["The defects' structures include a slight distortion of the whole sheet.", "Pb_Sn(+2) bends or strains the whole cell, so its energy depends on the cell's size.", "Pb_Sn(-1) is counted, in r²SCAN+rVV10 and the runs that start from it, with another shape. There: One Pb lies 0.41 Å outwards and 0.15 Å sideways from a site of Sn, with 3 O at 2.40 (×2) and 2.49 Å and 1 Sn at 3.45 Å. From it, that site's other neighbours are 1 O at 3.12 Å. The sheet bends by 0.2 Å across the cell.", "In the screened hybrid the charge +2 isn't listed as stable, since it's the lowest only at Fermi levels where the perfect sheet itself traps carriers, or within 0.05 eV of those.", "In HSE06 and the screened hybrid the charge +1 isn't listed as stable, since it's the lowest only at Fermi levels where the perfect sheet itself traps carriers, or within 0.05 eV of those.", "In HSE06 the charge -1 is stable over less than 0.15 eV, which is within the method's error.", "In the screened hybrid the charge -2 isn't listed as stable, since it's the lowest only at Fermi levels where the perfect sheet itself traps carriers, or within 0.05 eV of those."], "host_values": {"lattice_constants_Å": {"HSE06": [3.778], "r²SCAN+rVV10": [3.755], "rev-vdW-DF2": [3.815]}, "bonds_in_HSE06_Å": {"Sn–O": [2.22]}, "band_gap_eV": {"HSE06": 3.99, "screened hybrid": 5.62, "r²SCAN+rVV10": 3.42, "rev-vdW-DF2": 3.05, "r²SCAN+rVV10 with spin–orbit coupling": 3.41, "G₀W₀ from r²SCAN, on HSE06's structure": 5.5}, "valence_band_from_the_vacuum_eV": {"HSE06": -6.1, "screened hybrid": -7.05, "r²SCAN+rVV10": -5.85, "rev-vdW-DF2": -5.58, "r²SCAN+rVV10 with spin–orbit coupling": -5.86}, "static_screening_length_in_r²SCAN+rVV10_Å": 35.6, "carriers_trapped_by_the_perfect_sheet": {"about": "In the same cells and methods, the sheet with no defect was searched for a pair of holes or of electrons that traps itself, from joined atoms and broken bonds, and in HSE06 for a single carrier, from a few distortions. A positive depth means that they are lower trapped than in the band, and a negative one that the state is metastable. No barrier to trapping was calculated, and none of this was checked against a measurement.", "states": [{"carriers": "an electron", "structure_in_HSE06": "Of the host's atoms, these have drawn apart: O–Sn from 2.22 to 3.40 Å (×2). The sheet bends by 0.2 Å across the cell. The largest moment is 0.62 μB, on Sn.", "transition": "(0/-1)", "below_the_conduction_band_eV": {"HSE06": 0.28, "screened hybrid": 0.99}}, {"carriers": "two electrons", "structure_in_HSE06": "Of the host's atoms, these have drawn together: Sn–Sn from 3.78 to 2.96 Å. Of the host's atoms, these have drawn apart: O–Sn from 2.22 to 3.37 Å (×2) and O–Sn from 2.22 to 3.41 Å (×2). The sheet bends by 0.2 Å across the cell.", "transition": "(0/-2)", "below_the_conduction_band_eV": {"HSE06": 0.14, "screened hybrid": 0.84, "r²SCAN+rVV10": -0.21}}, {"carriers": "a hole", "structure_in_HSE06": "No bond is made or broken. The largest moment is 0.52 μB, on Sn.", "transition": "(+1/0)", "above_the_valence_band_eV": {"HSE06": 0.01, "screened hybrid": 0.78}}, {"carriers": "two holes", "structure_in_HSE06": "One O lies 0.25 Å from the sheet's middle plane, with 1 O at 1.45 Å and 2 Sn at 2.18 and 2.20 Å. A site of O is empty, and around it Sn–Sn is 3.74, 3.85, 3.89, 4.02, 4.16 and 4.33 Å, against 3.54 and 3.78 Å in the perfect sheet. Of the host's atoms, these have drawn apart: O–Sn from 2.22 to 2.68 Å and O–Sn from 2.22 to 2.90 Å. The sheet bends by 0.3 Å across the cell.", "transition": "(+2/0)", "above_the_valence_band_eV": {"HSE06": -1.02, "screened hybrid": -0.39, "r²SCAN+rVV10": -1.55}}]}, "formation_energy_eV_per_formula_unit": {"HSE06": -2.35, "r²SCAN+rVV10": -2.63, "rev-vdW-DF2": -2.62}}, "formation_energy_when_neutral_eV": {"from fcc Pb and α-Sn": {"HSE06": 0.14, "r²SCAN+rVV10": 0.15, "rev-vdW-DF2": 0.28}, "on the two limits": "They are lower bounds, since a guest's own compounds with the host's elements may form first, which can raise them by several eV.", "Sn-rich, with Pb from fcc Pb": {"HSE06": 0.14, "r²SCAN+rVV10": 0.15, "rev-vdW-DF2": 0.28}, "O-rich, with Pb from fcc Pb": {"HSE06": -2.21, "r²SCAN+rVV10": -2.48, "rev-vdW-DF2": -2.34}}, "charge_with_the_Fermi_level_at_mid_gap": {"HSE06": "0", "screened hybrid": "0", "r²SCAN+rVV10": "0", "rev-vdW-DF2": "0"}, "charges_stable_within_the_gap": {"HSE06": [0, -1], "screened hybrid": [0, -1]}, "charge_transition_levels": [{"transition": "(+2/+1)", "caution": "Some of these results are doubtful; see the notes after them.", "from_the_vacuum_eV": {"HSE06": -6.42, "screened hybrid": -6.78, "r²SCAN+rVV10": -6.9, "r²SCAN+rVV10 with spin–orbit coupling": -6.91}, "above_the_valence_band_eV": {"HSE06": -0.32, "screened hybrid": 0.27, "r²SCAN+rVV10": -1.05, "r²SCAN+rVV10 with spin–orbit coupling": -1.05}, "below_the_conduction_band_eV": {"HSE06": 4.31, "screened hybrid": 5.35, "r²SCAN+rVV10": 4.47, "r²SCAN+rVV10 with spin–orbit coupling": 4.46}, "notes_on_the_results": {"caution": ["In HSE06 and the screened hybrid the perfect sheet's own level for trapped holes is deeper than this one or within 0.2 eV of it, so in this step the defect holds them little better, if at all. At the charge +2 the carrier is lower when spread over the cell in r²SCAN+rVV10, where a higher state that holds it is counted."]}}, {"transition": "(+1/0)", "from_the_vacuum_eV": {"HSE06": -6.09, "screened hybrid": -6.25, "r²SCAN+rVV10": -6.15, "r²SCAN+rVV10 with spin–orbit coupling": -6.16}, "above_the_valence_band_eV": {"HSE06": 0.01, "screened hybrid": 0.8, "r²SCAN+rVV10": -0.3, "r²SCAN+rVV10 with spin–orbit coupling": -0.3}, "below_the_conduction_band_eV": {"HSE06": 3.98, "screened hybrid": 4.82, "r²SCAN+rVV10": 3.71, "r²SCAN+rVV10 with spin–orbit coupling": 3.71}, "notes_on_the_results": {"caution": ["In HSE06 and the screened hybrid the perfect sheet's own level for trapped holes is deeper than this one or within 0.2 eV of it, so in this step the defect holds them little better, if at all."]}}, {"transition": "(0/-1)", "caution": "Some of these results are doubtful; see the notes after them.", "from_the_vacuum_eV": {"HSE06": -2.57, "screened hybrid": -2.66, "r²SCAN+rVV10": -2.63, "rev-vdW-DF2": -2.53, "r²SCAN+rVV10 with spin–orbit coupling": -2.79}, "above_the_valence_band_eV": {"HSE06": 3.53, "screened hybrid": 4.39, "r²SCAN+rVV10": 3.22, "rev-vdW-DF2": 3.06, "r²SCAN+rVV10 with spin–orbit coupling": 3.07}, "below_the_conduction_band_eV": {"HSE06": 0.46, "screened hybrid": 1.23, "r²SCAN+rVV10": 0.2, "rev-vdW-DF2": -0.01, "r²SCAN+rVV10 with spin–orbit coupling": 0.34}, "notes_on_the_results": {"caution": ["In HSE06 the perfect sheet's own level for trapped electrons is deeper than this one or within 0.2 eV of it, so in this step the defect holds them little better, if at all. At the charge -1, r²SCAN+rVV10 has another shape or spin than HSE06, and rev-vdW-DF2 starts from that."]}}, {"transition": "(-1/-2)", "from_the_vacuum_eV": {"HSE06": -2.03, "screened hybrid": -2.03, "r²SCAN+rVV10": -2.06, "rev-vdW-DF2": -2.08, "r²SCAN+rVV10 with spin–orbit coupling": -2.15}, "above_the_valence_band_eV": {"HSE06": 4.07, "screened hybrid": 5.02, "r²SCAN+rVV10": 3.79, "rev-vdW-DF2": 3.51, "r²SCAN+rVV10 with spin–orbit coupling": 3.71}, "below_the_conduction_band_eV": {"HSE06": -0.08, "screened hybrid": 0.6, "r²SCAN+rVV10": -0.37, "rev-vdW-DF2": -0.46, "r²SCAN+rVV10 with spin–orbit coupling": -0.3}, "notes_on_the_results": {"caution": ["In HSE06 and the screened hybrid the perfect sheet's own level for trapped electrons is deeper than this one or within 0.2 eV of it, so in this step the defect holds them little better, if at all. At the charge -1, r²SCAN+rVV10 has another shape or spin than HSE06, and rev-vdW-DF2 starts from that."]}}], "agreement_of_the_methods": "HSE06, r²SCAN+rVV10 and rev-vdW-DF2 agree on the sign of the formation energy from the elements, and span 0.14 eV, or 50% of the largest. HSE06, screened hybrid, r²SCAN+rVV10 and rev-vdW-DF2 agree on its charge at mid-gap. From the vacuum, the 3 functionals' (+2/+1) levels span 0.48 eV, or 12% of HSE06's gap. From the vacuum, the 3 functionals' (+1/0) levels span 0.16 eV, or 4% of HSE06's gap. From the vacuum, the 4 functionals' (0/-1) levels span 0.13 eV, or 3% of HSE06's gap. From the vacuum, the 4 functionals' (-1/-2) levels span 0.05 eV, or 1% of HSE06's gap.", "states": [{"charge": 2, "method": "HSE06", "net_spin_μB": 0, "structure": "One O lies 0.96 Å along the normal and 0.81 Å sideways from a site of O, with 2 Sn at 1.93 and 2.20 Å and 1 Pb at 2.39 Å. From it, that site's other neighbours are 1 Sn at 3.79 Å. One O lies 0.84 Å along the normal and 0.77 Å sideways from a site of O, with 3 Sn at 1.93, 2.20 and 2.30 Å. From it, that site's other neighbours are 1 Sn at 3.69 Å. One Pb lies 0.33 Å outwards and 0.11 Å sideways from a site of Sn, with 4 O at 2.28, 2.39 (×2) and 2.42 Å. Of the host's atoms, these have drawn apart: O–Sn from 2.22 to 2.71 Å, O–Sn from 2.22 to 2.73 Å, O–Sn from 2.22 to 2.74 Å and O–Sn from 2.22 to 2.76 Å (×2). The sheet bends by 0.5 Å across the cell.", "Bader_charges_e": ["O -1.27", "O -1.29", "Pb +1.37"], "one_electron_levels_in_the_gap_eV": {"HSE06": ["2.69: empty, 51% on Sn, 45% on O", "3.43: empty, 67% on Sn, 29% on O", "3.55: empty, 62% on Sn, 31% on O, 8% on Pb", "3.74: empty, 56% on Sn, 29% on O, 15% on Pb", "3.90: empty, 67% on Sn, 32% on O"], "r²SCAN+rVV10 with spin–orbit coupling": ["1.77 (×2): empty", "2.70 (×2): empty", "2.81 (×2): empty", "3.05 (×2): empty", "3.27 (×2): empty", "3.40 (×2): empty"]}, "charge_correction_eV": 3.03, "nearest_atoms": ["O -0.93 0.76 0.68", "O 2.49 -0.77 0.54", "Pb -3.09 0.05 1.40", "Sn 0.77 0.01 0.15", "O -2.95 -1.57 -0.21", "Sn -1.45 1.96 -1.09", "Sn 2.89 -1.95 -1.27", "O 0.23 -1.61 -0.81", "Sn 4.62 -0.16 1.15", "O 4.47 1.36 -0.32", "O 1.27 1.68 -0.75", "O -5.10 0.16 0.11", "O -3.18 2.10 0.13", "O 4.66 -2.06 -0.08", "Sn -1.59 -2.04 -1.78", "Sn 3.09 2.02 -1.79", "O 2.30 -3.67 -0.30", "O -0.82 3.68 -0.13"], "next_states_found": [{"higher_by_eV": {"HSE06": 0.36}, "net_spin_μB": 0, "structure": "One Pb lies 0.40 Å outwards and 0.48 Å sideways from a site of Sn, with 4 O at 2.32, 2.34, 2.39 and 2.42 Å. Of the host's atoms, these have drawn together: Sn–Sn from 3.78 to 2.81 Å. The sheet bends by 0.6 Å across the cell."}]}, {"charge": 1, "method": "HSE06", "net_spin_μB": 1, "structure": "One Pb lies 0.17 Å outwards and 0.26 Å sideways from a site of Sn, with 4 O at 2.31 (×2), 2.36 and 2.38 Å.", "largest_moments_μB": ["Sn 0.52", "O 0.10", "O 0.09", "O 0.08", "O 0.08"], "Bader_charges_e": ["Pb +1.33"], "one_electron_levels_in_the_gap_eV": {"HSE06": ["3.85 (×2): up, empty, 51% on Sn, 30% on O, 19% on Pb", "3.92: up, empty, 69% on Sn, 29% on O", "1.08: down, empty, 64% on Sn, 36% on O", "3.87 (×2): down, empty, 52% on Sn, 30% on O, 18% on Pb"], "r²SCAN+rVV10 with spin–orbit coupling": ["0.36: empty", "2.97 (×2): empty", "3.34 (×3): empty"]}, "charge_correction_eV": 0.79, "nearest_atoms": ["Pb 0.00 0.00 1.35", "O 0.12 -1.97 0.15", "O 1.98 0.09 0.07", "O -1.86 -0.07 -0.04", "O 0.00 1.95 -0.02", "Sn 1.86 -1.96 -1.15"], "next_states_found": [{"higher_by_eV": {"HSE06": 0.06}, "net_spin_μB": 1, "structure": "One Pb lies 0.27 Å outwards and 0.32 Å sideways from a site of Sn, with 4 O at 2.31, 2.33 and 2.38 (×2) Å. Of the host's atoms, these have drawn together: Sn–Sn from 3.78 to 3.14 Å. The sheet bends by 0.3 Å across the cell."}]}, {"charge": 0, "method": "HSE06", "net_spin_μB": 0, "structure": "One Pb lies 0.15 Å outwards and 0.07 Å sideways from a site of Sn, with 4 O at 2.31, 2.33 and 2.35 (×2) Å.", "Bader_charges_e": ["Pb +1.31"], "one_electron_levels_in_the_gap_eV": {"HSE06": ["3.92: empty, 53% on Sn, 29% on O, 18% on Pb", "3.95: empty, 58% on Sn, 29% on O, 13% on Pb"], "r²SCAN+rVV10 with spin–orbit coupling": ["3.15 (×2): empty"]}, "nearest_atoms": ["Pb 0.00 0.00 1.35", "O 1.88 0.09 0.02", "O 0.10 -2.00 0.14", "O -1.87 -0.10 -0.03", "O -0.09 2.00 0.10"]}, {"charge": -1, "method": "HSE06", "net_spin_μB": 1, "structure": "One Pb lies 0.66 Å outwards and 0.17 Å sideways from a site of Sn, with 2 O at 2.30 Å. From it, that site's other neighbours are 2 O at 3.38 Å. The sheet bends by 0.2 Å across the cell.", "largest_moments_μB": ["Pb 0.64", "Sn 0.05"], "Bader_charges_e": ["Pb +0.73"], "one_electron_levels_in_the_gap_eV": {"HSE06": ["0.10: up, filled, 59% on Sn, 41% on O", "0.15: up, filled, 59% on Sn, 40% on O", "2.05: up, filled, 60% on Pb, 21% on Sn, 19% on O", "3.60: up, empty, 38% on Pb, 37% on Sn, 25% on O", "0.12: down, filled, 59% on Sn, 40% on O", "0.18: down, filled, 59% on Sn, 40% on O", "3.49: down, empty, 45% on Pb, 33% on Sn, 22% on O", "3.76: down, empty, 41% on Sn, 34% on Pb, 26% on O"], "r²SCAN+rVV10 with spin–orbit coupling": ["0.05 (×5): filled", "0.08 (×2): filled", "0.14: filled", "0.17: filled", "2.15: filled", "2.93: empty", "3.26: empty"]}, "charge_correction_eV": 0.7, "nearest_atoms": ["Pb 0.00 0.00 1.77", "O -0.38 -1.65 0.21", "O 1.63 0.36 0.18", "O -2.44 0.30 -0.55", "O -0.31 2.43 -0.58", "Sn 1.52 -1.55 -1.05"], "next_states_found": [{"higher_by_eV": {"HSE06": 0.06}, "net_spin_μB": 1, "structure": "One Pb lies 0.44 Å outwards and 0.15 Å sideways from a site of Sn, with 3 O at 2.42 (×2) and 2.49 Å and 1 Sn at 3.48 Å. From it, that site's other neighbours are 1 O at 3.16 Å. The sheet bends by 0.2 Å across the cell."}]}, {"charge": -2, "method": "HSE06", "net_spin_μB": 0, "structure": "One O lies 0.78 Å along the normal and 0.72 Å sideways from a site of O, with 3 Sn at 2.09 (×2) and 2.18 Å. One Pb lies 0.49 Å outwards and 0.46 Å sideways from a site of Sn, with 2 O at 2.41 Å and 1 Sn at 3.16 Å. From it, that site's other neighbours are 1 O at 2.90 Å. Those two sites are 2.22 Å apart. Of the host's atoms, these have drawn apart: O–Sn from 2.22 to 3.01 Å. The sheet bends by 0.3 Å across the cell.", "Bader_charges_e": ["O -1.35", "Pb +0.62"], "one_electron_levels_in_the_gap_eV": {"HSE06": ["0.11 (×3): filled, 61% on Sn, 38% on O", "0.13: filled, 60% on Sn, 40% on O", "0.17: filled, 60% on Sn, 40% on O", "2.29: filled, 44% on Sn, 35% on Pb, 21% on O", "3.71: empty, 46% on Sn, 27% on O, 27% on Pb"], "r²SCAN+rVV10 with spin–orbit coupling": ["0.06 (×2): filled", "0.12 (×4): filled", "0.16 (×4): filled", "0.22 (×2): filled", "2.12 (×2): filled", "3.22 (×2): empty"]}, "charge_correction_eV": 2.89, "nearest_atoms": ["O 0.00 -0.96 -0.89", "Pb 0.00 1.19 1.57", "Sn 0.00 -1.93 1.05", "Sn 1.96 -0.42 -1.37", "Sn -1.96 -0.42 -1.37", "O -1.80 1.29 -0.03", "O 1.80 1.29 -0.03", "O 0.00 3.53 -0.15", "O -2.13 -2.19 -0.06", "O 2.13 -2.19 -0.06", "O 0.00 -4.31 -0.78", "Sn -1.79 3.25 -1.21", "Sn 1.79 3.26 -1.21"], "next_states_found": [{"higher_by_eV": {"HSE06": 0.08}, "net_spin_μB": 0, "structure": "One Pb lies 0.76 Å outwards and 0.15 Å sideways from a site of Sn, with 2 O at 2.36 and 2.41 Å and 1 Sn at 3.27 Å. From it, that site's other neighbours are 2 O at 3.52 and 3.55 Å. Of the host's atoms, these have drawn apart: O–Sn from 2.22 to 2.71 Å and O–Sn from 2.22 to 3.04 Å. The sheet bends by 0.2 Å across the cell."}, {"higher_by_eV": {"HSE06": 0.1}, "net_spin_μB": 2, "structure": "One Pb lies 1.02 Å outwards and 0.31 Å sideways from a site of Sn, with 1 O at 2.40 Å and 1 Sn at 3.45 Å. From it, that site's other neighbours are 3 O at 3.27 (×2) and 3.82 Å. The sheet bends by 0.2 Å across the cell."}]}], "run_times": ["r²SCAN+rVV10 single point in our DFT code (64 atoms): 26 s on 4 vCPUs (AMD EPYC).", "r²SCAN+rVV10 rough relaxations of the search, up to eight in turn, in our DFT code, 20 runs (64 atoms): 44 to 1,955 s each on 4 vCPUs (AMD EPYC 9755).", "relaxations with a learned potential, and not DFT (64 atoms): 6 s on one shared H100.", "r²SCAN+rVV10 single point in our DFT code, 7 runs (100 atoms): 32 to 225 s each on 16 vCPUs (AMD EPYC, AMD EPYC 9755, Intel Xeon 6975P-C).", "r²SCAN+rVV10 relaxation in our DFT code, 11 runs (100 atoms): 135 to 568 s each on 16 vCPUs (AMD EPYC 9755, Intel Xeon 6975P-C).", "HSE06 single point in our DFT code (100 atoms): 16 s on one H200.", "HSE06 relaxation in our DFT code, 21 runs (100 atoms): 14 to 63 s each on one H100.", "HSE06 search for a lower electronic state in our DFT code, 8 runs (100 atoms): 33 to 126 s each on one H100.", "r²SCAN+rVV10 search for a lower electronic state in our DFT code, 7 runs (100 atoms): 225 to 383 s each on 16 vCPUs (AMD EPYC 9755, Intel Xeon 6975P-C).", "screened hybrid single point in our DFT code (100 atoms): 31 s on one H200.", "screened hybrid single point with a search for a lower electronic state in our DFT code, 5 runs (100 atoms): 40 to 99 s each on one H100.", "rev-vdW-DF2 single point in our DFT code (100 atoms): 28 s on 16 vCPUs (AMD EPYC).", "rev-vdW-DF2 relaxation with a search for a lower electronic state in our DFT code, 5 runs (100 atoms): 110 to 469 s each on 16 vCPUs (AMD EPYC 9755, Intel Xeon 6975P-C).", "r²SCAN+rVV10 spin–orbit single point in our DFT code (100 atoms): 14 s on one H100.", "r²SCAN+rVV10 spin–orbit single point with a search for a lower electronic state in our DFT code, 5 runs (100 atoms): 12 to 29 s each on one H100."]}